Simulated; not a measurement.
{"material": "Cmcm CaTi₂O₄(001) on Pm-3n W(110)", "family": "joints between two conductors", "design": {"substrate": "W Pm-3n", "film": "CaTi2O4", "fit": 1}, "method": "One abrupt interface between two stoichiometric slabs in vacuum, at 0 K, with the film strained to the substrate. Indices are on the axes of each space group's standard setting. Each crystal was relaxed beforehand in r²SCAN+rVV10 in VASP. The learned potential PET-MAD ranked its faces and endings, and with D3 chose the arrangement, and but for magnetic metals and some other magnets set the film's thinning and inner displacements and each slab's far face, which DFT holds as they are. r²SCAN+rVV10 in our DFT code (PAW, 480 eV, dipole correction) relaxed up to 6 Å on each side of the interface, and the same atoms of each slab alone, for up to three pairs of endings. The values are those of the pair with the highest work of separation less the cost of its two cuts, which is the potential's less what the bare slabs gain in DFT.", "check_against_measurements": {"summary": "The works were compared with published values for 30 pairs. The 6 pairs of solid elements, whose values rest on estimated surface energies, were 0.27 J/m² off (root mean square), but the 24 of a metal on a carbide, nitride or boride, mostly measured as liquid drops and then raised by 28% (the median by which the solid metals' calculated surface energies exceed their liquids' measured surface tensions), were 1.3 J/m² too high on average, and their differences hardly beat predicting none (1.15 against 1.26 J/m²). The work functions of 41 faces, nearly all of elements, were 0.31 eV off, and 0.11 eV too low on average. Works between other compounds, and the distance, are unchecked. About a fifth of the library was added after this comparison: most of its magnets, ordered alloys and semimetals, every crystal of over 24 atoms, and those with Pr, Nd or a noble gas.", "properties": {"work of separation": {"bar": "missed, with an error in a change of 1.18 J/m², against a bar of 0.45 and 1.44 for predicting no change", "least_change_taken_as_resolved": "1.45 J/m²"}, "contact potential": {"bar": "missed, with an error in a change of 0.41 eV, against a bar of 0.30 and 0.82 for predicting no change", "least_change_taken_as_resolved": "0.45 eV"}}}, "warnings": ["Nothing tests how far the two crystals would react in time, or whether this interface could be grown. Other faces, endings or oxygen contents can give very different values."], "substrate": {"formula": "W", "space_group": "Pm-3n", "lattice_lengths_A": [5.037, 5.037, 5.037], "face": "(110)", "cells_in_the_ending": 1, "outer_planes_before_relaxing": "W₂, W₂ at 0.9 Å, W₂ at 1.8 Å, W₂ at 2.7 Å", "bare_work_function_eV": 4.82}, "film": {"formula": "CaTi2O4", "space_group": "Cmcm", "lattice_lengths_A": [3.07, 9.7, 10.027], "face": "(001)", "cells_in_the_ending": 1, "outer_planes_before_relaxing": "O, Ti at 0.4 Å, O at 1.1 Å, Ti at 1.7 Å", "on_the_relaxed_bare_face": "each element's outermost atom lies at a depth of 0.0 Å for O, 0.6 Å for Ti and 3.6 Å for Ca", "note": "The lattice lengths are the unstrained crystal's, and the bare levels the strained film's.", "bare_work_function_eV": 2.86}, "fit": "5 cells of CaTi₂O₄(001) on 2 of W(110), with [1-10] along [001], in 71.8 Å² and 169 atoms; the film is strained by −0.1% and −3.5% in the plane and +1.7% along its normal", "values": {"work_of_separation_J_per_m2": 2.95, "shortest_distance_across_A": 2.02, "contact_potential_eV": -1.95}, "standard_errors": {}, "definitions": {"work_of_separation_J_per_m2": "The energy to part the interface into two relaxed slabs, with the film still strained.", "shortest_distance_across_A": "The shortest distance between an atom of the substrate and one of the film.", "contact_potential_eV": "The film's work function less the substrate's, on the bare faces that join."}, "search": ["the learned potential PET-MAD, with D3's dispersion, relaxed 48 placings of 4 pairs of endings, and has a work of separation of 2.88 J/m² for this one", "W ends, before relaxing and in one cell of its face, in W₂, W₂ at 0.9 Å, W₂ at 1.8 Å, W₂ at 2.7 Å", "CaTi₂O₄ ends, before relaxing and in one cell of its face, in O, Ti at 0.4 Å, O at 1.1 Å, Ti at 1.7 Å"], "other_endings": ["in the same DFT with W ending in W, W₂ at 0.9 Å, W₂ at 1.8 Å, W₂ at 2.7 Å (the cut goes through a plane of W₂, and leaves it partly filled, with W), which ranks 0.54 J/m² behind: contact potential −1.25 eV and work of separation 2.58 J/m², with a bare work function of 4.11 eV for W and O–W nearest across (its joined cell's furthest atom, of Ti, moved 0.48 Å)", "in the same DFT with CaTi₂O₄ ending in CaO, O at 1.4 Å, Ti at 1.9 Å, O at 2.5 Å, which ranks 0.88 J/m² behind: contact potential −1.98 eV and work of separation 2.08 J/m², with a bare work function of 2.83 eV for CaTi₂O₄ and O–W nearest across (its joined cell's furthest atom, of Ca, moved 0.61 Å)"], "bonding": "shortest distance across 2.02 Å (O–W, the film's atom first); contacts within 1.17 times their covalent radii and 0.7 Å of both atoms' shortest: O–W 8.4 per nm² at 2.02–2.15 Å, Ti–W 11.1 per nm² at 2.60–3.55 Å", "structure": {"cell_A": [[5.037, 0.0, 0.0], [0.0, 14.247, 0.0], [0.0, 0.0, 43.2]], "symbols": "W W W W W W W W W W W W W W W W W W W W W W W W W W W W W W W W W W W W W W W W W W W W W W W W W W W W W W W W W W W W W W W W Ca O O Ti O Ti O Ca O O Ti O Ti O Ca O O Ti O Ti O Ca O O Ti O Ti O Ca O O Ti O Ti O Ca O O Ti O Ti O Ca O O Ti O Ti O Ca O O Ti O Ti O Ca O O Ti O Ti O Ca O O Ti O Ti O Ca O O Ti O Ti O Ca O O Ti O Ti O Ca O O Ti O Ti O Ca O O Ti O Ti O Ca O O Ti O Ti O", "substrate_atoms": 64, "positions_from_the_learned_potential_A": [[1.27, 1.78, 7.48], [3.79, 1.78, 7.48], [2.52, 4.52, 8.17], [0.0, 6.16, 8.17], [0.0, 3.6, 8.96], [2.52, 14.2, 8.96], [2.52, 2.71, 9.94], [0.0, 0.85, 9.94], [1.26, 5.34, 10.81], [3.78, 5.34, 10.82], [2.52, 0.88, 11.69], [5.04, 2.68, 11.69], [0.0, 0.0, 12.59], [2.52, 3.56, 12.59], [2.52, 6.23, 13.48], [0.0, 4.45, 13.48], [1.26, 1.78, 14.37], [3.78, 1.78, 14.37], [2.52, 4.45, 15.26], [0.0, 6.23, 15.26], [0.01, 3.57, 16.17], [2.53, 0.02, 16.13], [2.52, 2.73, 17.09], [0.0, 0.89, 17.05], [1.28, 5.35, 17.95], [3.79, 5.36, 17.91], [2.52, 0.84, 18.73], [0.0, 2.7, 18.84], [0.07, 0.12, 19.76], [2.56, 3.18, 20.04], [2.53, 5.82, 20.42], [5.02, 4.78, 20.33], [1.27, 8.9, 7.48], [3.79, 8.9, 7.48], [2.52, 11.64, 8.17], [0.0, 13.29, 8.17], [0.0, 10.73, 8.96], [2.52, 7.08, 8.96], [2.52, 9.84, 9.94], [0.0, 7.97, 9.94], [1.26, 12.46, 10.81], [3.78, 12.47, 10.82], [2.52, 8.01, 11.69], [5.04, 9.8, 11.69], [0.0, 7.12, 12.59], [2.52, 10.69, 12.59], [2.52, 13.36, 13.48], [0.0, 11.58, 13.48], [1.26, 8.9, 14.37], [3.78, 8.9, 14.37], [2.52, 11.58, 15.26], [0.0, 13.36, 15.26], [5.03, 10.67, 16.14], [2.52, 7.12, 16.17], [2.5, 9.77, 17.05], [0.0, 7.98, 17.08], [1.26, 12.45, 17.83], [3.78, 12.45, 17.88], [2.54, 7.94, 18.91], [4.98, 9.9, 18.8], [0.01, 7.45, 19.93], [2.43, 10.53, 19.74], [2.56, 13.14, 20.28], [0.04, 11.76, 20.47], [4.81, 4.69, 35.72], [2.82, 5.61, 35.69], [1.35, 3.59, 34.4], [2.19, 5.43, 33.96], [4.81, 1.52, 33.24], [0.4, 3.3, 32.59], [1.2, 5.15, 32.2], [2.7, 4.02, 30.74], [4.89, 3.14, 30.74], [1.21, 5.14, 29.27], [0.39, 3.3, 28.86], [4.81, 1.52, 28.19], [2.17, 5.45, 27.53], [1.36, 3.61, 27.11], [4.89, 4.73, 25.61], [2.71, 5.63, 25.68], [1.43, 3.62, 24.18], [2.18, 5.46, 23.76], [4.87, 1.53, 23.22], [0.41, 3.27, 22.41], [1.18, 5.24, 22.02], [3.8, 7.54, 35.72], [1.81, 8.46, 35.69], [0.35, 6.44, 34.4], [1.18, 8.28, 33.96], [3.8, 4.37, 33.24], [4.43, 6.15, 32.59], [0.19, 7.99, 32.2], [1.7, 6.87, 30.74], [3.88, 5.98, 30.74], [0.2, 7.99, 29.27], [4.42, 6.15, 28.86], [3.8, 4.37, 28.19], [1.16, 8.3, 27.53], [0.35, 6.46, 27.11], [3.87, 7.6, 25.61], [1.7, 8.48, 25.69], [0.43, 6.52, 24.26], [1.13, 8.31, 23.74], [3.92, 4.4, 23.42], [4.4, 6.2, 22.55], [0.18, 7.98, 21.93], [2.8, 10.39, 35.72], [0.8, 11.31, 35.69], [4.38, 9.29, 34.4], [0.17, 11.13, 33.96], [2.79, 7.22, 33.24], [3.42, 9.0, 32.59], [4.22, 10.84, 32.2], [0.69, 9.72, 30.74], [2.87, 8.83, 30.74], [4.23, 10.84, 29.27], [3.42, 9.0, 28.86], [2.8, 7.22, 28.19], [0.16, 11.15, 27.53], [4.38, 9.31, 27.11], [2.9, 10.41, 25.61], [0.75, 11.31, 25.72], [4.48, 9.3, 24.17], [0.22, 11.13, 23.84], [2.82, 7.35, 23.24], [3.45, 9.05, 22.08], [4.35, 10.92, 22.16], [1.79, 13.24, 35.72], [4.83, 14.16, 35.69], [3.37, 12.13, 34.4], [4.2, 13.98, 33.96], [1.78, 10.06, 33.24], [2.41, 11.85, 32.59], [3.22, 13.69, 32.2], [4.72, 12.57, 30.74], [1.86, 11.68, 30.74], [3.23, 13.69, 29.27], [2.41, 11.85, 28.86], [1.79, 10.07, 28.19], [4.18, 14.0, 27.53], [3.37, 12.16, 27.11], [1.88, 13.29, 25.61], [4.75, 14.19, 25.7], [3.48, 12.18, 24.29], [4.19, 14.0, 23.78], [1.9, 10.05, 23.3], [2.48, 11.81, 22.52], [3.24, 13.71, 22.11], [0.78, 1.84, 35.72], [3.83, 2.77, 35.69], [2.36, 0.74, 34.4], [3.2, 2.58, 33.96], [0.78, 12.91, 33.24], [1.41, 0.45, 32.59], [2.21, 2.3, 32.2], [3.71, 1.17, 30.74], [0.86, 0.29, 30.74], [2.22, 2.29, 29.27], [1.4, 0.45, 28.86], [0.78, 12.92, 28.19], [3.18, 2.6, 27.53], [2.36, 0.76, 27.11], [0.88, 1.89, 25.6], [3.73, 2.76, 25.69], [2.43, 0.81, 24.19], [3.18, 2.61, 23.76], [0.89, 12.98, 23.37], [1.45, 0.44, 22.31], [2.26, 2.43, 21.96]], "relaxed_positions_A": [[1.27, 1.78, 7.48], [3.79, 1.78, 7.48], [2.52, 4.52, 8.17], [0.0, 6.16, 8.17], [0.0, 3.6, 8.96], [2.52, 14.2, 8.96], [2.52, 2.71, 9.94], [0.0, 0.85, 9.94], [1.26, 5.34, 10.81], [3.78, 5.34, 10.82], [2.52, 0.88, 11.69], [5.04, 2.68, 11.69], [0.0, 0.0, 12.59], [2.52, 3.56, 12.59], [2.52, 6.23, 13.48], [0.0, 4.45, 13.48], [1.26, 1.78, 14.37], [3.78, 1.78, 14.37], [2.52, 4.45, 15.26], [0.0, 6.23, 15.26], [0.01, 3.56, 16.18], [2.53, 0.01, 16.14], [2.53, 2.73, 17.1], [0.02, 0.89, 17.07], [1.28, 5.35, 17.95], [3.78, 5.38, 17.92], [2.55, 0.86, 18.75], [0.02, 2.69, 18.85], [0.05, 0.06, 19.77], [2.56, 3.22, 20.04], [2.5, 5.84, 20.46], [4.99, 4.79, 20.33], [1.27, 8.9, 7.48], [3.79, 8.9, 7.48], [2.52, 11.64, 8.17], [0.0, 13.29, 8.17], [0.0, 10.73, 8.96], [2.52, 7.08, 8.96], [2.52, 9.84, 9.94], [0.0, 7.97, 9.94], [1.26, 12.46, 10.81], [3.78, 12.47, 10.82], [2.52, 8.01, 11.69], [5.04, 9.8, 11.69], [0.0, 7.12, 12.59], [2.52, 10.69, 12.59], [2.52, 13.36, 13.48], [0.0, 11.58, 13.48], [1.26, 8.9, 14.37], [3.78, 8.9, 14.37], [2.52, 11.58, 15.26], [0.0, 13.36, 15.26], [5.03, 10.66, 16.14], [2.51, 7.13, 16.17], [2.5, 9.77, 17.06], [-0.01, 8.0, 17.09], [1.27, 12.44, 17.84], [3.79, 12.44, 17.89], [2.52, 7.97, 18.89], [4.99, 9.88, 18.82], [-0.02, 7.45, 19.95], [2.46, 10.56, 19.78], [2.52, 13.16, 20.3], [0.04, 11.75, 20.51], [4.79, 4.68, 35.74], [2.79, 5.61, 35.72], [1.33, 3.58, 34.42], [2.16, 5.42, 33.98], [4.78, 1.51, 33.27], [0.37, 3.29, 32.61], [1.17, 5.14, 32.22], [2.68, 4.01, 30.76], [4.86, 3.13, 30.76], [1.18, 5.13, 29.29], [0.37, 3.29, 28.88], [4.78, 1.52, 28.21], [2.14, 5.44, 27.55], [1.33, 3.6, 27.13], [4.89, 4.74, 25.61], [2.69, 5.62, 25.7], [1.42, 3.6, 24.18], [2.16, 5.45, 23.74], [4.84, 1.54, 23.25], [0.45, 3.23, 22.38], [1.16, 5.23, 22.03], [3.78, 7.53, 35.74], [1.78, 8.46, 35.72], [0.32, 6.43, 34.42], [1.15, 8.27, 33.98], [3.77, 4.36, 33.27], [4.4, 6.14, 32.61], [0.17, 7.99, 32.22], [1.67, 6.86, 30.76], [3.85, 5.98, 30.76], [0.18, 7.98, 29.29], [4.4, 6.14, 28.88], [3.78, 4.37, 28.21], [1.14, 8.29, 27.55], [0.32, 6.45, 27.13], [3.84, 7.59, 25.63], [1.68, 8.47, 25.72], [0.39, 6.52, 24.27], [1.11, 8.3, 23.78], [3.94, 4.37, 23.43], [4.37, 6.19, 22.56], [0.16, 7.99, 21.96], [2.77, 10.38, 35.74], [0.78, 11.31, 35.72], [4.35, 9.28, 34.42], [0.15, 11.12, 33.98], [2.76, 7.21, 33.27], [3.39, 8.99, 32.61], [4.2, 10.84, 32.22], [0.66, 9.71, 30.76], [2.84, 8.83, 30.76], [4.21, 10.83, 29.29], [3.39, 8.99, 28.88], [2.77, 7.22, 28.21], [0.13, 11.14, 27.55], [4.35, 9.3, 27.13], [2.9, 10.41, 25.62], [0.74, 11.31, 25.74], [4.45, 9.29, 24.18], [0.22, 11.13, 23.85], [2.79, 7.36, 23.24], [3.44, 9.06, 22.14], [4.34, 10.9, 22.19], [1.76, 13.23, 35.74], [4.81, 14.15, 35.72], [3.34, 12.13, 34.42], [4.18, 13.97, 33.98], [1.76, 10.06, 33.27], [2.39, 11.84, 32.61], [3.19, 13.69, 32.22], [4.69, 12.56, 30.76], [1.84, 11.67, 30.76], [3.2, 13.68, 29.29], [2.38, 11.84, 28.88], [1.76, 10.06, 28.21], [4.16, 13.99, 27.55], [3.34, 12.15, 27.13], [1.86, 13.29, 25.63], [4.72, 14.19, 25.72], [3.46, 12.17, 24.29], [4.17, 13.98, 23.79], [1.91, 10.03, 23.34], [2.46, 11.79, 22.51], [3.18, 13.73, 22.14], [0.76, 1.83, 35.74], [3.8, 2.76, 35.72], [2.34, 0.73, 34.42], [3.17, 2.57, 33.98], [0.75, 12.91, 33.27], [1.38, 0.45, 32.61], [2.18, 2.29, 32.22], [3.69, 1.16, 30.76], [0.83, 0.28, 30.76], [2.19, 2.28, 29.29], [1.38, 0.44, 28.88], [0.75, 12.91, 28.21], [3.15, 2.59, 27.55], [2.34, 0.75, 27.13], [0.85, 1.89, 25.63], [3.71, 2.76, 25.71], [2.39, 0.82, 24.21], [3.16, 2.61, 23.81], [0.88, 12.99, 23.4], [1.41, 0.49, 22.36], [2.27, 2.44, 21.97]], "largest_force_eV_per_A": 0.063}, "run_times": ["structure search with the learned potential PET-MAD and D3 (169 atoms): 442 s on 16 vCPUs (AMD EPYC).", "r²SCAN+rVV10 relaxation of a slab in our DFT code, 5 runs (105 to 169 atoms): 923 to 10,349 s each on 16 vCPUs (Intel Xeon).", "r²SCAN+rVV10 single point of a slab in our DFT code, 4 runs (105 to 169 atoms): 324 to 2,462 s each on 16 vCPUs (Intel Xeon).", "r²SCAN+rVV10 relaxation of a slab in our DFT code, 3 runs (64 to 169 atoms): 145 to 1,240 s each on 16 vCPUs (Intel Xeon).", "r²SCAN+rVV10 single point of a slab in our DFT code, 3 runs (64 to 169 atoms): 81 to 330 s each on 16 vCPUs (Intel Xeon)."]}